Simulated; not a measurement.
{"formula": "PbTcI6", "space_group": "C2/m", "property": "refractive index and optical absorption", "method": {"name": "r²SCAN+rVV10 by independent particles, moved to HSE06's gap, without excitons, local fields, phonons or spin–orbit coupling", "program": "dft", "known_error": "We have no test on magnets, and in our tests on 54 other crystals with direct gaps over 1.2 eV, it missed the refractive index measured below the gap by 3% on average."}, "notes": ["Spin–orbit coupling, which is left out, may change the gap and this spectrum.", "The onsets share the error of HSE06's gap. In our one test on a magnet of a 4d or 5d metal HSE06's gap was about 2 eV wider than the measured one, and in 44 magnetic insulators of 3d metals it missed by 0.7 eV on average.", "The remaining notes are on the crystal's structure and ground state.", "Without a U, the gap in r²SCAN+rVV10 of a compound with moments on an open d shell can be several times too narrow.", "With spin–orbit coupling a gap in r²SCAN+rVV10 is usually too narrow, so it needn't be nearer the real one than the gap without.", "r²SCAN+rVV10 can choose the wrong magnetic order, or give one to a crystal that really has none."], "caution": "The crystal's structure or ground state is in some doubt; see the notes after the results.", "structure": {"cell": {"a": 9.004, "b": 11.116, "c": 7.774, "beta": 113.75}, "sites": [["Pb", "2a", 0, 0, 0], ["Tc", "2c", 0, 0, 0.5], ["I", "4i", 0.2725, 0, 0.4267], ["I", "8j", 0.133, 0.1759, 0.7661]], "relaxed_in": "r²SCAN+rVV10", "starting_structure": "a calculated one from the Alexandria database"}, "values": {"refractive_index_at_long_wavelengths": 2.53, "electronic_permittivity": 6.41, "refractive_index_at_589_nm": 3.15, "refractive_index_at_589_nm_by_polarisation": {"at 12° from c": 2.97, "along b": 3.23, "at 12° from a": 3.25}, "birefringence_at_long_wavelengths": 0.269, "birefringence_at_589_nm": 0.285, "abbe_number": null, "onset_of_direct_absorption_at_1_per_μm_eV": 1.7, "onset_above_band_gap_eV": 0.14, "onset_of_direct_absorption_at_10_per_μm_eV": 1.81, "direct_absorption_at_589_nm_per_μm": 12, "efficiency_of_an_ideal_solar_cell_0.5_μm_thick_by_direct_absorption_percent": 26.7}, "ground_state": {"method": "r²SCAN+rVV10", "program": "dft", "energy_above_hull_meV_per_atom": 68, "magnetic_order": "antiferromagnetic"}, "notes_on_the_results": {"notes": ["Every transition is moved up by 0.56 eV, which makes the least direct gap 1.62 eV, as in HSE06. The band gap in HSE06 is 1.57 eV, and without phonons nothing is absorbed between the two.", "The transition across r²SCAN+rVV10's least direct gap is weak: its Kane energy 2|p|²/m is 0.10 eV, as a mean over polarisations. The first transition at that point whose mean Kane energy is 1 eV or more lies 1.11 eV higher.", "The polarisations' onsets lie close together: their spread, from where one reaches 1 per μm to where all do, is 0.08 eV.", "Up to 9 eV, the mean ε₂, smoothed by 0.1 eV, has peaks of 5.7 at 2.7 eV and 8.7 at 4.9 eV.", "Light of 589 nm lies above the direct gap, so the index there is the real part of a complex one, which we haven't tested and which can change fast with the wavelength. The mean index doesn't rise from 656 nm to 486, where it is 2.83 and 2.80, so it has no Abbe number.", "Sunlight (AM1.5G) offers 26.6 mA/cm² above the band gap of 1.57 eV, of which a film 500 nm thick on a mirror, with no reflection at its front, absorbs 23.0 by direct transitions. With only the radiative loss of a perfect absorber with that gap, a film's efficiency would be 26.7%.", "In a magnet one shift for all transitions is crude, and those within an ion's own shell, which colour many such crystals, are missing. Local fields would lower the index and the absorption most for light polarised perpendicular to its chains. With Pb, spin–orbit coupling could lower the edge by anything from almost nothing to about 1.2 eV, and no value from this spectrum is corrected for that. If p, d or f levels of Pb and I form a band edge, spin–orbit coupling mixes them, which can brighten a weak or forbidden transition, though not one that parity forbids.", "The remaining notes are on the crystal's structure and ground state.", "The ground state's band edges weren't searched for again with spin–orbit coupling, so its gap with that may be too wide."]}, "run_times": {"this_property": ["HSE06 single point with band energies (16 atoms, 12 k-points, bands at 4 k-points, spin-polarised): 65 s on 32 vCPUs (Intel Xeon).", "r²SCAN+rVV10 single point with independent-particle optics (16 atoms, 60 k-points, 30-point k-mesh for the optics, 258 bands, k·p interpolation between the k-points, spin-polarised): 2.7 min on 16 vCPUs (Intel Xeon).", "r²SCAN+rVV10 single point with independent-particle optics (16 atoms, 60 k-points, 1 k-point for the optics, 40 empty bands, spin-polarised): 3.0 min on 16 vCPUs (Intel Xeon).", "Together these used 2.1 vCPU-hours."]}}